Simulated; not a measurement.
{"formula": "MoTe2", "space_group": "P6_3/mmc", "property": "refractive index and optical absorption", "method": {"name": "r²SCAN+rVV10 by independent particles, moved to HSE06's gap, without excitons, local fields, phonons or spin–orbit coupling", "program": "dft", "known_error": "In our tests on 54 crystals with direct gaps over 1.2 eV, it missed the refractive index measured below the gap by 3% on average, while Abbe numbers were about a quarter too high, and absorption near the edge was often only half the measured."}, "notes": ["Local fields would lower the index and the absorption most for light polarised perpendicular to its layers. In our tests on four layered semiconductors, that index less the one within the layers was 0.2 to 0.6 too high, so a large birefringence may be half the real one, and a small one many times too small or of the wrong sign. If p, d or f levels of Te form a band edge, spin–orbit coupling mixes them, which can shrink the spread between polarisations.", "The onsets share the error of HSE06's gap. In our tests on 150 semiconductors to which it gave 1 to 4 eV, HSE06 missed the measured gap by 0.3 eV on average, and was up to about 1 eV too narrow in ionic ones.", "The remaining notes are on the crystal's structure and ground state.", "Without spin–orbit coupling, a narrow gap in r²SCAN+rVV10 of a compound of Sb, Te, Hg or Tl can be too wide as well as too narrow."], "caution": "Some of these results are doubtful; see the notes after them.", "values": {"refractive_index_at_long_wavelengths": 3.88, "electronic_permittivity": 15.0, "refractive_index_at_589_nm": 4.94, "refractive_index_at_589_nm_by_polarisation": {"across c": 5.35, "along c": 4.13}, "birefringence_at_long_wavelengths": 0.78, "birefringence_at_589_nm": 1.218, "abbe_number": null, "onset_of_direct_absorption_at_1_per_μm_eV": 1.4, "onset_above_band_gap_eV": 0.22, "onset_of_direct_absorption_at_10_per_μm_eV": 1.59, "direct_absorption_at_589_nm_per_μm": 29, "efficiency_of_an_ideal_solar_cell_0.5_μm_thick_by_direct_absorption_percent": 26.5}, "measured": ["The measured refractive index is 3.3, for light of 1,550 nm polarised along c, by spectroscopic ellipsometry, on exfoliated multilayer flakes (Munkhbat et al., ACS Photonics, 2022).", "The measured refractive index is about 4.84, for light of 1,550 nm polarised in the basal plane, by spectroscopic ellipsometry, on exfoliated multilayer flakes (Munkhbat et al., ACS Photonics, 2022).", "The measured birefringence is about 1.54, negative, for light of 1,550 nm, by spectroscopic ellipsometry, on exfoliated multilayer flakes (Munkhbat et al., ACS Photonics, 2022).", "An index that is measured with visible or near-infrared light lies above its long-wavelength limit, and the more so the nearer the light is to the gap.", "Measured: electronic permittivity 20.3 (2H, in the basal plane, infrared reflectivity).", "Measured: electronic permittivity 8.4 (2H, along c, 77 K, derived from reflectance at 1.6 um, liquid-nitrogen temperature).", "Measured: refractive index 4.84 (2H, at 1550 nm, in the basal plane, spectroscopic ellipsometry).", "Measured: refractive index 3.3 (2H, at 1550 nm, along c, spectroscopic ellipsometry).", "Measured: refractive index 4.9 (2H, single crystal, in the basal plane, 77 K, long-wavelength limit, n-type)."], "structure": {"cell": {"a": 3.542, "c": 14.18}, "sites": [["Mo", "2c", "1/3", "2/3", 0.25], ["Te", "4f", "1/3", "2/3", 0.6234]], "relaxed_in": "r²SCAN+rVV10", "starting_structure": "a measured one from the Crystallography Open Database"}, "ground_state": {"method": "r²SCAN+rVV10", "program": "dft", "energy_above_hull_meV_per_atom": 0, "magnetic_order": "none"}, "notes_on_the_results": {"notes": ["Every transition is moved up by 0.32 eV, which makes the least direct gap 1.40 eV, as in HSE06. The band gap in HSE06 is 1.19 eV, and without phonons nothing is absorbed between the two.", "The transition across r²SCAN+rVV10's least direct gap, at K, is allowed: its Kane energy 2|p|²/m is 1.4 eV, as a mean over polarisations (2.2 across c and 0.00 along c). That is summed over the 2 transitions within about 0.03 eV of the lowest.", "Some polarisation reaches 1 per μm at 1.40 eV, and at 1.80 eV all of them do, a spread of 0.39 eV. By axis, it is first reached at 1.40 eV across c and 1.80 eV along c.", "Up to 8 eV, the mean ε₂, smoothed, has 6 peaks, of which the lowest in energy and the most prominent are 15 at 2.2 eV, 17 at 3.1 eV, 18 at 4.5 eV and 15 at 5.3 eV.", "Light of 589 nm lies above the direct gap, so the index there is the real part of a complex one, which we haven't tested and which can change fast with the wavelength. The mean index doesn't rise from 656 nm to 486, where it is 4.84 and 4.22, so it has no Abbe number.", "Sunlight (AM1.5G) offers 40.6 mA/cm² above the band gap of 1.19 eV, of which a film 500 nm thick on a mirror, with no reflection at its front, absorbs 32.4. With only the radiative loss of a perfect absorber with that gap, a film's efficiency would be 26.5%.", "Spin–orbit coupling, which is left out, narrows the least direct gap by 0.14 eV, and may move the onsets by as much."]}, "run_times": {"this_property": ["HSE06 single point with band energies (6 atoms, 128 k-points, bands at 2 k-points): 33 s on 16 vCPUs (Intel Xeon).", "HSE06 single point (6 atoms, 128 k-points): 20 s on 16 vCPUs (Intel Xeon).", "r²SCAN+rVV10 single point with independent-particle optics, 2 runs (6 atoms, 300 k-points): 11 s (1 k-point for the optics, 20 empty bands) and 3.5 min (39 empty bands) on 4 vCPUs (AMD EPYC).", "Together these used 29 vCPU-minutes."]}}